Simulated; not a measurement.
{"formula": "Sb2O3", "space_group": "Pccn", "property": "point defect", "of": {"defect": "F on O's site", "site": ["O", "4c", 0.25, 0.25, 0.0247]}, "method": {"name": "r²SCAN supercell at one k-point, searched from several starting structures in PBEsol, corrected for its size, and set against HSE06's band edges", "program": "VASP 6.6.1, with our DFT code for the band edges and the permittivity, and pydefect 0.10.1 for the correction"}, "notes": ["The remaining notes are on the crystal's structure and ground state.", "The gap in r²SCAN is typically 20 to 30% too narrow, by our tests."], "caution": "Some of these results are doubtful; see the notes after them.", "values": {"host_band_gap_eV": 3.19, "stable_charges": [1, -1], "transition_levels": [{"charges": "+1/-1", "above_valence_band_eV": 2.53, "below_conduction_band_eV": 0.66}], "formation_energy_with_fermi_level_at_valence_band_top_eV": {"+1": -1.7, "-1": 3.36}, "formation_energy_with_fermi_level_in_mid_gap_eV": -0.11, "growth_for_these_energies": {"favours_the_defect": "most", "chemical_potentials_from_elements_at_0_K_eV": {"F": -3.39, "O": -2.34}, "in_equilibrium_with": ["elemental Sb", "solid SbOF from the Materials Project"]}}, "structure": {"cell": {"a": 5.029, "b": 12.519, "c": 5.438}, "sites": [["Sb", "8e", 0.0465, 0.1274, 0.1786], ["O", "4c", 0.25, 0.25, 0.0247], ["O", "8e", 0.152, 0.0592, 0.8567]], "relaxed_in": "r²SCAN", "starting_structure": "a measured one from the Crystallography Open Database"}, "ground_state": {"method": "r²SCAN", "program": "our DFT code", "energy_above_hull_meV_per_atom": 0, "magnetic_order": "none"}, "notes_on_the_results": {"notes": ["Charges from +1 to −1 were calculated, in a supercell of 80 atoms whose images lie 10.9 Å apart. There, at one mean-value k-point, away from Γ, VASP relaxed twelve defect structures with PBEsol, and then, with r²SCAN, the best at each charge that the defect held. A relaxation stops, often at its first step in the second functional, once it is predicted to gain under 4 meV more in the first or 8 meV in the second, and that gain is counted. One that runs out of steps may have up to 50 meV left. The size correction (after Kumagai and Oba) uses a static permittivity taken as 13 to over 200 by axis. In our DFT code's perturbation theory with r²SCAN a polar vibration is too near zero in frequency to fix the permittivity, and that vibration is taken as real and very soft. Of two sites it is on the one that is lowest at a charge of +1, by 0.33 eV in PBEsol. Its other charges were started only there, and on another site its levels may differ.", "Aligned by the mean electrostatic potential, HSE06's valence-band top lies 0.38 eV below r²SCAN's, and its conduction-band bottom 0.20 eV above r²SCAN's, whose gap is 2.61 eV with the supercell's settings. These values leave out spin–orbit coupling, which hardly changes the ground state's gap. Unless it is said below, a deep level stays put while those edges move, so its depth changes by that edge's shift.", "The level (+1/−1) takes more than one electron at once (negative U), and there the charge 0 lies 0.40 eV higher with its electron self-trapped (and its self-interaction taken out).", "At a charge of +1, it has 3 Sb at 2.26 to 2.75 Å and 4 O at 2.63 to 2.74 Å, where O had 3 Sb at 2.03 to 2.64 Å and 4 O at 2.60 to 2.72 Å. At a charge of −1, it has 3 Sb at 2.23 to 2.68 Å, where O had 2 Sb at 2.03 Å (of which 1 Sb is now 3.23 Å away), and lies 2.4 Å off the site.", "The following capture's numbers are only for information, and aren't settled, since one of its two states is never stable. At a charge of 0 the defect can capture a hole from the valence-band top, which frees 2.93 eV. The atoms then move, by 7.6 amu^½ Å in mass-weighted distance, and give 1.54 eV to phonons, so the emission peaks at 1.39 eV. Of that relaxation, 0.34 eV is the correction for the cell's size, mostly for the ions' polarisation beyond it. The motion and its forces are only those within the cell. By the forces that set off that motion, the phonons' mean energy is 37 meV, and so the Huang–Rhys factor is 42. That makes the band 0.56 eV wide at half its height in the cold, and 0.72 eV at 300 K. The two states' parabolas cross 0.32 eV up, which is the classical barrier to capture without light. Any error in HSE06's gap passes into these energies. This capture is at the level (+1/0), 2.93 eV above the valence-band top and 0.26 eV below the conduction-band bottom. That isn't among the levels above, since the state at a charge of 0 misses being stable by 0.40 eV where it comes nearest. In that state the electron traps itself. 48% of its orbital is on one Sb, with 12% on one O and 8% on another Sb nearby. The first Sb's 3 bonds to O, of 1.98 to 2.21 Å, change by between −0.07 and +0.55 Å, and its bond to F, of 2.26 Å, lengthens by 0.15 Å. The Sb moves 0.33 Å relative to those neighbours. Another bond of 2.53 Å, between one O and one Sb, shortens by 0.40 Å.", "With the Fermi level at the valence-band top, the formation energy is 1.23 eV at a charge of 0. By these runs that charge is never stable.", "F₂ and O₂ are taken as no richer than at 1000 K and 1 bar, and all else is at 0 K. With the Fermi level less than 1.70 eV above the valence-band top its energy is below zero, so it would form until it had pushed the Fermi level back.", "At a charge of −1 it has moved so far that it is really an interstitial beside a vacancy. Only the nearest neighbours are listed, so longer bonds may be left out. HSE06 often makes so wide a gap too narrow, by a few tenths of an eV or, in the widest, by over 2 eV, so levels may lie further from one edge or both than is given, and one just inside the true gap may be missed. The edges' error also passes into the formation energies of charged states, and of those with a shallow or localised carrier.", "Another form of this crystal is 2 meV per atom lower, so this one may be unstable to a distortion that this supercell can't hold."], "on_the_method": {"known_error": "Twenty donors' levels were 0.15 eV from measured ones on average, but the seven deeper than 0.1 eV were 0.4 off and the worst 1.4; formation energies were 0.5 eV off for Schottky and Frenkel pairs, nearly all in halides, and a like calculation of neutral oxygen vacancies was 0.8 eV off."}}, "run_times": {"this_property": ["Our DFT code, r²SCAN single point, 2 runs (20 atoms): 15 s (36 k-points) and 28 s (120 k-points) on 4 vCPUs (AMD EPYC).", "Our DFT code, HSE06 single point (20 atoms, 36 k-points): 77 s on 16 vCPUs (AMD EPYC).", "Our DFT code, r²SCAN single point with band energies (20 atoms, 64 k-points, bands at 4 k-points): 23 s on 4 vCPUs (AMD EPYC).", "Our DFT code, r²SCAN DFPT Γ-point phonons, permittivity and Born charges with their ground state (20 atoms, 48 k-points, further k-points of its own for the field's response): 67 s on 16 vCPUs (AMD EPYC).", "Our DFT code, r²SCAN DFPT Γ-point phonons with their ground state (20 atoms, 160 k-points): 1.9 min on 16 vCPUs (AMD EPYC).", "pydefect, finite-size charge corrections, 15 runs: 2 to 4 s each on 4 vCPUs (Intel Xeon), summing to 47 s.", "Its runs, timed or not, include those on the perfect crystal, and any on an element, but not those behind its hull of competing phases."]}}